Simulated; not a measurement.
{"formula": "CaPt2In7", "space_group": "I4/mmm", "property": "optical response and colour of a metal", "method": {"name": "r²SCAN", "program": "dft", "known_error": "In our tests on 21 metals, its reflectance near 633 nm missed the measured one by 4 percentage points in the median, but by 19 to 28 in copper, TiN and AuAl₂, and in an earlier test by 38 in VN."}, "notes": ["The spectrum is that of independent particles, without local fields or spin–orbit coupling. The free electrons' damping isn't calculated, but taken as 0.1 eV. The transitions between bands are smeared by 0.1 eV, and their lifetimes, which would smooth peaks and dips, are left out.", "A reflectance is a flat surface's at normal incidence, and the colour is that of its mirror reflection in daylight. They and ε are means over polarisations. The film is free-standing and has that mean ε, and the sunlight is AM1.5G. The sphere is far smaller than the wavelength, and a value for a range is a mean over photon energy.", "The lowest plasmon is taken as the first energy at which ε₁ rises through zero with an ε₂ under 2, or under 5 if that zero is sharp. The strongest peak of energy loss can lie far higher. Over 8 eV ε₁ often grazes zero, so the plasmon can be many eV wide, and another zero could have counted. Its energy hasn't been tested against measurement."], "structure": {"cell": {"a": 4.623, "c": 21.673}, "sites": [["Ca", "2a", 0, 0, 0], ["Pt", "4e", 0, 0, 0.175], ["In", "2b", 0, 0, 0.5], ["In", "4d", 0, 0.5, 0.25], ["In", "8g", 0, 0.5, 0.1062]], "relaxed_in": "r²SCAN", "starting_structure": "a calculated one, made by putting other elements into a structure from the Materials Project or the Crystallography Open Database and relaxing it with the learned potential PET-OMat"}, "values": {"unscreened_plasma_energy_of_free_electrons_eV": 5.52, "least_unscreened_plasma_energy_over_polarisations_eV": 4.87, "polarisation_of_plasmon_and_onset": "across c", "lowest_plasmon_eV": 12.08, "interband_onset_eV": null, "reflectance_percent": {"450 nm": 62, "550 nm": 66, "633 nm": 70, "650 nm": 69}, "permittivity_at_633_nm": {"ε1": -14, "ε2": 22}, "interband_ε2": {"0.5 eV": 76, "0.75 eV": 44, "1 eV": 42, "1.25 eV": 34, "1.5 eV": 27, "2 eV": 20, "3 eV": 10, "5 eV": 5.6}, "plasmonic_quality_−ε1/ε2_at_633_nm": 0.65, "colour_CIELAB": {"L*": 85, "a*": 0, "b*": 4, "C*": 4}, "sunlight_absorbed_by_an_opaque_piece_percent": 30, "daylight_through_a_10_nm_film_percent": 22, "width_of_hyperbolic_range_eV": 0.0, "absorption_of_a_small_sphere_in_water_um2_per_um3": {"400 to 700 nm": 16, "700 to 1350 nm": 4.0}, "mean_interband_ε2_from_800_to_2500_nm": 42}, "ground_state": {"method": "r²SCAN", "program": "dft", "energy_above_hull_meV_per_atom": 5, "magnetic_order": "none"}, "notes_on_the_results": {"notes": ["The free electrons' plasma energy is 5.52 eV (5.8 across c and 4.9 along c). The plasmon is given for light polarised across c, where the crystal conducts best. With the transitions between bands, the lowest plasmon lies at 12.08 eV, where that polarisation's ε₁ rises through zero and ε₂, with the free electrons' part, is 0.67.", "For light polarised across c, the ε₂ of the transitions between bands is already over 1 at 0.3 eV, the lowest energy that is looked at, so no onset is given. A clear window, in which it stays under 1 just above the plasmon, is looked for only where the plasmon lies under 5 eV.", "The absorption of a small sphere of it in water has no strong, clear peak between 0.5 and 5 eV, but rises to 95 μm² per μm³ by 5 eV. The sphere's plasmon needs ε₁ near −3.5 and a small ε₂."]}, "run_times": {"this_property": ["r²SCAN single point with independent-particle optics (10 atoms, 256 k-points, 128-point k-mesh for the optics, 152 bands, k·p interpolation between the k-points): 1.7 min on 4 vCPUs (AMD EPYC)."]}}